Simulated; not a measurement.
{"formula": "CuAlHfS4", "space_group": "Imma", "property": "relaxed structure and formation energy", "method": {"name": "r²SCAN", "program": "dft", "known_error": "On compounds other than oxides and halides in our tests, it missed measured formation enthalpies by 0.06 eV per atom and volumes by 1.6% on average. Its competing phases and elements may have used one too. Put on one zero, their energies agreed within 0.13 meV per atom in nine of ten, but about one magnetic run in fifty ended in another state."}, "notes": ["A learned potential took the relaxation's first steps, and DFT finished it. No distortion of lower symmetry was looked for, except any that an order of spins or orbitals brings, so the crystal may be unstable against one.", "The values with spin–orbit coupling rest on a further run, with no atom moved. All the others leave it out.", "The hull is built from a list of measured and predicted phases of these elements, in the same method. Most of those were relaxed by a learned potential and then loosely by DFT, which in a few left the potential's cell as it was.", "In our tests the cohesive energies of 22 transition metals missed by 0.4 eV per atom on average, and a compound carries its elements' errors in proportion.", "A label such as S1 counts that element's sites, in the structure's order.", "Our list of phases has no other structure of this formula, so none was compared.", "r²SCAN puts Cu's and Ag's filled d levels too high, so such a compound's gap is typically 0.6 to 1.1 eV too narrow, and can close."], "caution": "Some of these results are doubtful; see the notes after them.", "values": {"formation_energy_eV_per_atom": -1.288, "energy_above_hull_meV_per_atom": 40, "cohesive_energy_eV_per_atom": 4.95, "band_gap_eV": 0.37, "gap_is_direct": true, "least_direct_gap_eV": 0.37, "density_g_per_cm3": 5.01, "volume_Å3_per_atom": 18.82, "magnetic_order": "none", "formation_energy_with_spin_orbit_eV_per_atom": -1.287, "band_gap_with_spin_orbit_eV": 0.37, "least_direct_gap_with_spin_orbit_eV": 0.37, "dimensions_of_bonding": 3, "is_polar": false, "nearest_neighbours_Å": {"Cu–S": 2.3, "Al–S": 2.43, "Hf–S": 2.53}, "neighbours": {"Cu": "4 S (2 at 2.30 and 2 at 2.31 Å) [CuS₄ tetrahedron, angles 103 to 116°]", "Al": "6 S (4 at 2.43 and 2 at 2.50 Å) [AlS₆ octahedron, angles 85 to 95°]", "Hf": "6 S (4 at 2.53 and 2 at 2.55 Å) [HfS₆ octahedron, angles 86 to 94°]", "S1": "1 Cu at 2.31 Å, 2 Al at 2.43 Å and 1 Hf at 2.55 Å", "S2": "1 Cu at 2.30 Å, 1 Al at 2.50 Å and 2 Hf at 2.53 Å"}, "shortest_distances_of_other_pairs_Å": {"Al–Al": 3.56, "Hf–Hf": 3.6, "Al–Hf": 3.6}, "lowest_mixture_of_other_formulas": [{"formula": "CuAlS2", "space_group": "I-42d", "share_of_atoms": 0.571, "formation_energy_eV_per_atom": -0.971, "structure_is_from": "the Materials Project"}, {"formula": "HfS2", "space_group": "P-3m1", "share_of_atoms": 0.429, "formation_energy_eV_per_atom": -1.804, "structure_is_from": "the Materials Project"}], "energy_above_that_mixture_meV_per_atom": 40}, "structure": {"cell": {"a": 7.129, "b": 7.208, "c": 10.253}, "sites": [["Cu", "4e", 0, 0.25, 0.6332], ["Al", "4c", 0.25, 0.25, 0.25], ["Hf", "4a", 0, 0, 0], ["S", "8h", 0, 0.0218, 0.2481], ["S", "8i", 0.2486, 0.25, 0.0067]], "relaxed_in": "r²SCAN", "before_relaxation": {"source": "a calculated one from the Alexandria database", "space_group": "Imma", "cell": {"a": 7.168, "b": 7.229, "c": 10.313}, "sites": [["Cu", "4e", 0, 0.25, 0.6334], ["Al", "4c", 0.25, 0.25, 0.25], ["Hf", "4a", 0, 0, 0], ["S", "8h", 0, 0.0221, 0.2477], ["S", "8i", 0.248, 0.25, 0.0065]]}}, "notes_on_the_results": {"notes": ["With a gap as narrow as this crystal's, r²SCAN can put the wrong valley lowest, as it does in Ge.", "Through its 4 S, Cu shares corners with 6 Al and 6 Hf. Through its 6 S, Al shares edges with 2 Al and 4 Hf, and corners with 6 Cu. Through its 6 S, Hf shares edges with 4 Al and 2 Hf, and corners with 6 Cu.", "The formation energy is relative to fcc Cu, fcc Al, hcp Hf and orthorhombic S₈.", "No moments survive from a start with parallel spins.", "The band gap is direct, at Γ."]}, "run_times": {"relaxation_and_ground_state": ["The learned potential PET-MAD, first guess at the structure, which DFT may not use (14 atoms): 17 s on 4 vCPUs (AMD EPYC).", "r²SCAN single point, 6 runs (14 atoms): from 10 s (48 k-points, light settings) to 24 s (6×6×6 k-mesh) on 4 vCPUs (AMD EPYC), summing to 96 s.", "r²SCAN relaxation (14 atoms, 72 k-points, 5 steps): 9 s on 16 vCPUs (AMD EPYC).", "r²SCAN single point with band energies (14 atoms, 108 k-points, bands at 95 k-points): 12 s on 16 vCPUs (AMD EPYC).", "r²SCAN single point with band energies (14 atoms, 108 k-points, bands at 4 k-points): 19 s on 4 vCPUs (AMD EPYC).", "r²SCAN+SOC single point with band energies (14 atoms, 48 k-points, bands at 10 k-points): 13 s on 16 vCPUs (AMD EPYC).", "Together these used 18 vCPU-minutes."]}}